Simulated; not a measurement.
{"formula": "Li8GeO6", "space_group": "P6_3cm", "property": "spontaneous polarisation and its reversal", "method": {"name": "r²SCAN, by the Berry phase along a path from a relaxed non-polar structure, at 0 K", "program": "The DFT code, with our own scripts for that structure, the path, the branch and the barrier", "known_error": "In our tests on 22 ferroelectric phases, the polarisation at 0 K was typically 28% from the one measured at finite temperature and usually too high, by half or more in all five with barriers under 5 meV per atom. At worst it was 6.6 times the measured one in SrBi₂Ta₂O₉ and 3.5 times in Sn₂P₂S₆, or 1.9 and 2.3 times other published values, which we took up only after seeing those misses. No measurement tests the barrier or the field."}, "notes": ["The polarisation by this route is the change from the reference, a non-polar structure halfway to the reversed crystal, on the one branch that the Berry phase follows over 6 points of a path from there to the crystal, which are interpolated and not relaxed. It is the charge that this route carries, and one that moves other atoms, or turns whole molecules, can give another size or the opposite sign.", "The reference was relaxed with its symmetry held, and is given with its own axes, origin and order of sites.", "The shifts of the crystal's sites run from the reference to the crystal, and are measured from the mean of the O atoms.", "The reference is the top of the path. Another route could be easier.", "The ideal field comes from the path's steepest slope of the energy against the polarisation, with the whole crystal turning over at once. Real crystals switch at far lower fields, by moving the walls between domains, if they don't break down first.", "Of five far references that were found, DFT was given only the two that a learned potential, PET-OMat, chose after relaxing each itself. No value here is the potential's.", "References were sought only in the crystal's primitive cell. An antipolar order that needs a larger cell wasn't tried, and could lie far lower, even below the crystal.", "The remaining notes are on the crystal's structure and ground state.", "The gap in r²SCAN is typically 20 to 30% too narrow, by our tests."], "caution": "Some of these results are doubtful; see the notes after them.", "structure": {"cell": {"a": 5.473, "c": 10.673}, "sites": [["Li", "4b", "1/3", "2/3", 0], ["Li", "6c", 0.3125, 0, 0.1399], ["Li", "6c", 0.3969, 0, 0.7793], ["Ge", "2a", 0, 0, 0.4108], ["O", "2a", 0, 0, 0.2427], ["O", "4b", "1/3", "2/3", 0.1911], ["O", "6c", 0.3065, 0, 0.9578]], "relaxed_in": "r²SCAN", "starting_structure": "a measured one from the Crystallography Open Database"}, "values": {"spontaneous_polarisation_μC_per_cm2": null, "switching_barrier_upper_bound_meV_per_atom": 98.5, "polar_well_depth_upper_bound_meV_per_atom": 98.5, "ideal_switching_field_upper_bound_MV_per_cm": 281, "polarisation_by_this_route_μC_per_cm2": 13.0, "its_components_along_the_axes_μC_per_cm2": {"c": -13.0}, "quanta_between_branches_μC_per_cm2": {"c": 61.8}, "shifts_along_the_polarisation_Å": {"Li1": -0.45, "Li2": 0.08, "Li3": -0.11, "Ge": 0.5, "O1": -0.37, "O2": 0.18, "O3": 0.0}, "reference_band_gap_eV": 3.43, "reference_energy_above_the_crystal_meV_per_atom": 98.5, "reference_structure": {"space_group": "P6_3/mcm", "cell": {"a": 5.614, "c": 9.935}, "sites": [["Li", "4c", "1/3", "2/3", 0.25], ["Li", "12k", 0.3446, 0, 0.0611], ["Ge", "2a", 0, 0, 0.25], ["O", "2b", 0, 0, 0], ["O", "4d", "1/3", "2/3", 0], ["O", "6g", 0.3061, 0, 0.25]]}}, "ground_state": {"method": "r²SCAN", "program": "dft", "energy_above_hull_meV_per_atom": 4, "magnetic_order": "none"}, "notes_on_the_results": {"notes": ["The polarisation is given as this route's and not as the crystal's, since the route carries so little charge for its barrier that a field is unlikely to drive it.", "The path has a gap at every point that was calculated.", "The search went on to far references, which take a large shear, or a shift of over 1.2 Å for some atom or 0.56 Å as a root mean square. Their paths' values are printed only for comparison, since a real crystal may well not switch by so long a route.", "A far one, in space group P6_3/mmc, lies 246 meV per atom above the crystal. Its unrelaxed path's barrier is 246 meV per atom, and it carries 13.0 μC/cm².", "A far one, in space group C2/m, lies 103 meV per atom above the crystal. Its unrelaxed path's barrier is 1096 meV per atom, and it carries 17.9 μC/cm².", "The remaining notes are on the crystal's structure and ground state.", "Learned potentials relaxed some other structures of this formula and put them higher, and DFT didn't calculate them, so one may still be lower."]}, "run_times": {"this_property": ["r²SCAN relaxation, 5 runs (30 atoms): from 5 s (48 k-points, 2 steps) to 25 s (45 k-points, 19 steps) on 16 vCPUs (AMD EPYC), summing to 63 s.", "r²SCAN single point, 2 runs (30 atoms): 16 s (180 k-points) and 17 s (196 k-points) on 4 vCPUs (AMD EPYC).", "r²SCAN single point (30 atoms, 144 k-points): 9 s on 16 vCPUs (AMD EPYC).", "r²SCAN single point with band energies, 5 runs (30 atoms): from 7 s (40 k-points, bands at 20 k-points) to 12 s (40 k-points, bands at 99 k-points) on 16 vCPUs (AMD EPYC), summing to 43 s.", "r²SCAN single point with band energies, 2 runs (30 atoms, 48 k-points): 8 s (bands at 3 k-points) and 12 s (bands at 21 k-points) on 4 vCPUs (AMD EPYC).", "r²SCAN single point with Berry-phase polarisation, 17 runs (30 atoms): from 32 s (75 k-points) to 54 s (100 k-points) on 4 vCPUs (AMD EPYC), summing to 13 min.", "r²SCAN single point with Berry-phase polarisation, 11 runs (30 atoms, 75 k-points): 26 to 40 s each on 16 vCPUs (AMD EPYC), summing to 6.5 min.", "The learned potential PET-OMat, screening of polarisation-switching paths (30 atoms, 5 paths): 29 s on 4 vCPUs (Intel Xeon).", "Together these used 3.2 vCPU-hours."]}}